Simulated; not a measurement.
{"property": "formation energy and charge levels of a defect in a 2D semiconductor or insulator", "host": "monolayer MoTe₂ (2H)", "formula": "MoTe2", "defect": "Mo on a site of Te", "symbol": "Mo_Te", "series": ["Atoms on a site of Te, in monolayer MoTe₂, with what is put in changing", "Monolayers with Mo on the site of an anion, with the host changing"], "method": "Plane-wave PAW DFT in our DFT code, on a free-standing monolayer that repeats only in its plane, with no symmetry and no vibrations. r²SCAN+rVV10 made 82 rough relaxations in a cell of 36 sites at one k-point, from different sites, remade bonds, random moves and net spins, and from the lowest neutral shapes among 120 relaxations in the learned potential PET-MAD and in another. r²SCAN+rVV10 relaxed the lowest few at each charge in the main cell of 108 sites at Γ, and HSE06, which has no dispersion here, relaxed the lowest few of those, and each charge's shape at the next. r²SCAN+rVV10 also tried HSE06's lowest. rev-vdW-DF2 relaxed only r²SCAN+rVV10's lowest, or failing that HSE06's. Each of these three functionals has its own lattice, which is held. Forces were brought under 0.025 eV/Å. The charges from −2 to +2 were tried. The screened hybrid is a single point on HSE06's structure. It is r²SCAN with a share of exact exchange that follows the sheet's calculated screening, from 5% at short range to 100% at long range. Spin–orbit coupling is only in the values that name it, which are single points with any moment along the normal. Each listed charge's lowest state in the main cell was tested by our DFT code's search for lower electronic states. A charged cell is corrected to a lone defect by our own form of the dielectric-slab correction (after Komsa and others, Phys. Rev. X 4, 031044), with r²SCAN+rVV10's static polarisabilities and the far atoms' potentials.", "lab_check_and_known_error": "This kind missed its lab check for levels, sites and ionisation energies, and passed it for the type of doping. The levels were measured by tunnelling in Mo and W dichalcogenides on substrates, while these sheets are free, and are themselves uncertain by 0.1 to 0.35 eV. With spin–orbit shifts added, HSE06's one-electron levels missed 21 measured depths by 0.30 eV on average (14% of the gap, against a mark of 10%), mostly by being shallower, and ordered 87% of clearly different pairs rightly. Its charge transition levels missed 12 by 0.29 eV (15%), the screened hybrid's by 0.27 (14%), and both ordered only 55% rightly. HSE06 had the measured type of doping in 24 of 26 cases, and the site, shape or spin in 10 of 14, some of them measured on thicker crystals, and two hosts' ionisation energies missed by 3% on average. Before doubtful measurements were set aside those were 25 of 29, 10 of 15 and, for three hosts, 6%. No formation energy was checked against a measurement. In r²SCAN+rVV10, and mostly in Mo and W dichalcogenides, a cell about twice as large moved formation energies and levels by 0.02 eV on average (under 1% of the mean energy or gap), though a shallow carrier's can move by 0.2. In that functional VASP repeated 49 formation energies to 0.02 eV on average (0.7% of their mean size), and 99 levels to under 0.01 eV (0.3% of the gap). In 59 cases from across this kind, a search with three times the starts found an HSE06 state that was over 0.1 eV lower (4% of a typical gap) at 10 of 195 charges, by up to 0.85 eV, though at none in a Mo or W dichalcogenide.", "definitions": "A defect counts as named while its guests stay near their sites and no other atom leaves its own by most of a bond. Other defects of the same atoms, such as swaps, weren't searched in full. Charge transition levels are thermodynamic, between the lowest shapes and spins found at each charge, and include the weakly screened energy of charging a sheet in vacuum. Of the band gaps, only the screened hybrid's and G₀W₀'s have that energy too, so a level just beyond another method's edge (a negative depth) can be inside a free sheet's gap. The screened hybrid's depths can be a few tenths of an eV too large, as its gap is mostly wider than G₀W₀'s and lacks spin–orbit coupling. A substrate or a dielectric would narrow the gap, and make donors and acceptors shallower. A carrier spreads over the cell if its mean weight on the outer half of the atoms is over 60% of that on all. A charge that is only such a carrier isn't counted, and a method that doesn't hold a charge has no value for its levels. A defect that is positive at mid-gap acts as a donor, and one that is negative as an acceptor, while a neutral one may still be a deep trap. There two charges are given where a level lies within 0.1 eV, and a neutral defect's spread carrier counts as given up. The screening length is 2π times the in-plane polarisability. One-electron levels are Kohn–Sham eigenvalues above that method's valence band, aligned by the far atoms with no charge correction. They're among the ten bands on either side of the last filled one, less those that spread over the cell. Without spin or spin–orbit coupling each holds two electrons. HSE06's solid reservoirs have r²SCAN+rVV10's cells, which are scaled to its own minimum unless they hold layers, chains or molecules. In a limit that is rich in one of the host's elements, the monolayer sets the other's, and no further compound is considered. A method in which the monolayer is unstable against its elements has no such limits. Heights count from the bent sheet, and nearest atoms are in Å from the defect's middle, with z along the normal. Moments are Hirshfeld's. A small v is a vacancy.", "notes": ["Mo_Te(+2) is counted, in r²SCAN+rVV10 and the runs that start from it, with another shape. There: One Mo lies 0.73 Å inwards from a site of Te, with 3 Mo at 2.49 Å and 1 Te at 2.75 Å.", "Mo_Te(-2) has another spin within 0.05 eV in HSE06, so its spin is undecided.", "Mo_Te(-2) has opposed moments in HSE06, which favours them, so it may be a broken-symmetry stand-in for the true spin state. Its largest moment is 1.6 μB there, and 1.3 in r²SCAN+rVV10."], "host_values": {"lattice_constants_Å": {"HSE06": [3.512], "r²SCAN+rVV10": [3.54], "rev-vdW-DF2": [3.538]}, "bonds_in_HSE06_Å": {"Mo–Te": [2.7]}, "band_gap_eV": {"HSE06": 1.57, "screened hybrid": 1.9, "r²SCAN+rVV10": 1.17, "rev-vdW-DF2": 1.11, "r²SCAN+rVV10 with spin–orbit coupling": 1.04, "G₀W₀ from r²SCAN, on HSE06's structure": 1.67}, "valence_band_from_the_vacuum_eV": {"HSE06": -5.22, "screened hybrid": -5.4, "r²SCAN+rVV10": -5.08, "rev-vdW-DF2": -5.08, "r²SCAN+rVV10 with spin–orbit coupling": -4.95}, "static_screening_length_in_r²SCAN+rVV10_Å": 67.6, "carriers_trapped_by_the_perfect_sheet": {"about": "In the same cells and methods, the sheet with no defect was searched for a pair of holes or of electrons that traps itself, from joined atoms and broken bonds, and in HSE06 for a single carrier, from a few distortions. A positive depth means that they are lower trapped than in the band, and a negative one that the state is metastable. No barrier to trapping was calculated, and none of this was checked against a measurement.", "states": [{"carriers": "an electron", "structure_in_HSE06": "No bond is made or broken. The largest moment is 0.78 μB, on Mo.", "transition": "(0/-1)", "below_the_conduction_band_eV": {"HSE06": -0.06, "screened hybrid": 0.02}}, {"carriers": "two electrons", "structure_in_HSE06": "No bond is made or broken. The largest moment is 0.80 μB, on Mo.", "transition": "(0/-2)", "below_the_conduction_band_eV": {"HSE06": -0.33, "screened hybrid": -0.24}}]}, "formation_energy_eV_per_formula_unit": {"HSE06": -1.0, "r²SCAN+rVV10": -0.66, "rev-vdW-DF2": -0.53}}, "formation_energy_when_neutral_eV": {"from bcc Mo and solid Te (P3_121)": {"HSE06": 4.08, "r²SCAN+rVV10": 4.1, "rev-vdW-DF2": 3.94}, "Mo-rich": {"HSE06": 3.58, "r²SCAN+rVV10": 3.76, "rev-vdW-DF2": 3.68}, "Te-rich": {"HSE06": 5.08, "r²SCAN+rVV10": 4.76, "rev-vdW-DF2": 4.47}}, "charge_with_the_Fermi_level_at_mid_gap": {"HSE06": "0", "screened hybrid": "0", "r²SCAN+rVV10": "0", "rev-vdW-DF2": "0"}, "charges_stable_within_the_gap": {"HSE06": [1, 0, -1], "screened hybrid": [1, 0, -1]}, "charge_transition_levels": [{"transition": "(+2/+1)", "caution": "Some of these results are doubtful; see the notes after them.", "from_the_vacuum_eV": {"HSE06": -5.6, "screened hybrid": -5.57, "r²SCAN+rVV10": -5.58, "rev-vdW-DF2": -5.51, "r²SCAN+rVV10 with spin–orbit coupling": -5.56}, "above_the_valence_band_eV": {"HSE06": -0.38, "screened hybrid": -0.17, "r²SCAN+rVV10": -0.5, "rev-vdW-DF2": -0.43, "r²SCAN+rVV10 with spin–orbit coupling": -0.61}, "below_the_conduction_band_eV": {"HSE06": 1.95, "screened hybrid": 2.07, "r²SCAN+rVV10": 1.67, "rev-vdW-DF2": 1.54, "r²SCAN+rVV10 with spin–orbit coupling": 1.65}, "notes_on_the_results": {"caution": ["At the charge +2, r²SCAN+rVV10 has another shape or spin than HSE06, and rev-vdW-DF2 starts from that."]}}, {"transition": "(+1/0)", "from_the_vacuum_eV": {"HSE06": -4.93, "screened hybrid": -4.84, "r²SCAN+rVV10": -4.93, "rev-vdW-DF2": -5.03, "r²SCAN+rVV10 with spin–orbit coupling": -4.91}, "above_the_valence_band_eV": {"HSE06": 0.29, "screened hybrid": 0.56, "r²SCAN+rVV10": 0.15, "rev-vdW-DF2": 0.05, "r²SCAN+rVV10 with spin–orbit coupling": 0.04}, "below_the_conduction_band_eV": {"HSE06": 1.28, "screened hybrid": 1.35, "r²SCAN+rVV10": 1.03, "rev-vdW-DF2": 1.06, "r²SCAN+rVV10 with spin–orbit coupling": 1.0}}, {"transition": "(0/-1)", "from_the_vacuum_eV": {"HSE06": -4.22, "screened hybrid": -4.21, "r²SCAN+rVV10": -4.22, "rev-vdW-DF2": -4.19, "r²SCAN+rVV10 with spin–orbit coupling": -4.2}, "above_the_valence_band_eV": {"HSE06": 1.0, "screened hybrid": 1.19, "r²SCAN+rVV10": 0.85, "rev-vdW-DF2": 0.89, "r²SCAN+rVV10 with spin–orbit coupling": 0.74}, "below_the_conduction_band_eV": {"HSE06": 0.57, "screened hybrid": 0.71, "r²SCAN+rVV10": 0.32, "rev-vdW-DF2": 0.22, "r²SCAN+rVV10 with spin–orbit coupling": 0.3}}, {"transition": "(-1/-2)", "from_the_vacuum_eV": {"HSE06": -3.4, "screened hybrid": -3.35, "r²SCAN+rVV10": -3.4, "rev-vdW-DF2": -3.4, "r²SCAN+rVV10 with spin–orbit coupling": -3.39}, "above_the_valence_band_eV": {"HSE06": 1.82, "screened hybrid": 2.05, "r²SCAN+rVV10": 1.67, "rev-vdW-DF2": 1.68, "r²SCAN+rVV10 with spin–orbit coupling": 1.56}, "below_the_conduction_band_eV": {"HSE06": -0.25, "screened hybrid": -0.14, "r²SCAN+rVV10": -0.5, "rev-vdW-DF2": -0.57, "r²SCAN+rVV10 with spin–orbit coupling": -0.52}, "notes_on_the_results": {"caution": ["In HSE06 and the screened hybrid the perfect sheet's own level for trapped electrons is deeper than this one or within 0.2 eV of it, so in this step the defect holds them little better, if at all."]}}], "agreement_of_the_methods": "HSE06, r²SCAN+rVV10 and rev-vdW-DF2 agree on the sign of the formation energy from the elements, and span 0.16 eV, or 4% of the largest. HSE06, screened hybrid, r²SCAN+rVV10 and rev-vdW-DF2 agree on its charge at mid-gap. From the vacuum, the 4 functionals' (+2/+1) levels span 0.09 eV, or 6% of HSE06's gap. From the vacuum, the 4 functionals' (+1/0) levels span 0.19 eV, or 12% of HSE06's gap. From the vacuum, the 4 functionals' (0/-1) levels span 0.03 eV, or 2% of HSE06's gap. From the vacuum, the 4 functionals' (-1/-2) levels span 0.05 eV, or 3% of HSE06's gap.", "states": [{"charge": 2, "method": "HSE06", "net_spin_μB": 0, "structure": "One Mo lies 0.22 Å inwards from a site of Te, with 3 Mo at 2.44 Å and 6 Te at 3.42 Å.", "Bader_charges_e": ["Mo +0.32"], "one_electron_levels_in_the_gap_eV": {"HSE06": ["0.98: empty, 67% on Mo, 33% on Te", "1.04 (×2): empty, 70% on Mo, 30% on Te", "1.46: empty, 81% on Mo, 19% on Te"], "r²SCAN+rVV10 with spin–orbit coupling": ["0.47 (×2): empty", "0.57 (×4): empty", "0.65 (×4): empty", "0.94 (×2): empty"]}, "charge_correction_eV": 2.61, "nearest_atoms": ["Mo 0.00 0.00 1.47", "Mo 0.00 -1.84 -0.13", "Mo 1.60 0.92 -0.13", "Mo -1.60 0.92 -0.13", "Te -1.72 -2.94 1.71", "Te 1.72 -2.95 1.71", "Te 3.41 -0.02 1.71", "Te 1.69 2.96 1.70", "Te -3.41 -0.02 1.71", "Te -1.69 2.96 1.70", "Te 0.00 0.00 -2.14"], "next_states_found": [{"higher_by_eV": {"HSE06": 0.0}, "net_spin_μB": 0, "structure": "One Mo lies 0.73 Å inwards from a site of Te, with 3 Mo at 2.48 Å and 1 Te at 2.73 Å."}]}, {"charge": 1, "method": "HSE06", "net_spin_μB": 1, "structure": "One Mo lies 0.56 Å inwards from a site of Te, with 3 Mo at 2.51 Å and 3 Te at 2.98 and 3.50 (×2) Å.", "largest_moments_μB": ["Mo 1.11", "Mo -0.15", "Mo -0.15", "Mo -0.15", "Te 0.09"], "Bader_charges_e": ["Mo +0.36"], "one_electron_levels_in_the_gap_eV": {"HSE06": ["1.15 (×2): up, empty, 76% on Mo, 24% on Te", "1.36 (×2): up, empty, 77% on Mo, 23% on Te", "1.31 (×2): down, empty, 74% on Mo, 26% on Te", "1.38 (×2): down, empty, 78% on Mo, 22% on Te"], "r²SCAN+rVV10 with spin–orbit coupling": ["0.69 (×2): empty", "0.83 (×2): empty", "0.87 (×4): empty"]}, "charge_correction_eV": 0.65, "nearest_atoms": ["Mo 0.00 0.00 1.17", "Mo 0.00 -2.14 -0.12", "Mo -1.86 1.09 -0.12", "Mo 1.86 1.09 -0.12", "Te 0.00 0.01 -1.81", "Te 3.45 0.01 1.77", "Te -3.45 0.01 1.77", "Te 1.72 3.01 1.77", "Te -1.72 3.01 1.77", "Te 1.73 -2.98 1.77", "Te -1.73 -2.98 1.77", "Mo -3.44 -1.97 -0.06", "Mo 3.44 -1.97 -0.06", "Mo 0.00 4.00 -0.06"], "next_states_found": [{"higher_by_eV": {"HSE06": 0.06}, "net_spin_μB": 1, "structure": "One Mo lies 0.75 Å inwards and 0.58 Å sideways from a site of Te, with 4 Mo at 2.45 (×2), 2.70 and 3.59 Å and 3 Te at 2.74 and 3.02 (×2) Å."}]}, {"charge": 0, "method": "HSE06", "net_spin_μB": 0, "structure": "One Mo lies 0.78 Å inwards and 0.72 Å sideways from a site of Te, with 4 Mo at 2.42 (×2), 2.81 and 3.46 Å and 3 Te at 2.75 and 2.92 (×2) Å.", "Bader_charges_e": ["Mo +0.37"], "one_electron_levels_in_the_gap_eV": {"HSE06": ["0.17: filled, 69% on Mo, 31% on Te", "1.13: empty, 71% on Mo, 29% on Te", "1.25: empty, 78% on Mo, 22% on Te"], "r²SCAN+rVV10 with spin–orbit coupling": ["0.10 (×2): filled", "0.66 (×2): empty", "0.76 (×2): empty"]}, "nearest_atoms": ["Mo 0.00 0.00 0.94", "Mo -2.10 0.27 -0.22", "Mo 2.10 0.28 -0.22", "Mo 0.00 -2.63 -0.04", "Te 0.00 -0.59 -1.74", "Te -1.74 2.20 1.75", "Te 1.74 2.20 1.75", "Te 1.76 -3.59 1.75", "Te -1.75 -3.59 1.75", "Mo 0.00 3.32 -0.02", "Te 3.60 -0.72 1.74", "Te -3.59 -0.72 1.74", "Te -1.78 2.38 -1.88", "Te 1.79 2.38 -1.88"], "next_states_found": [{"higher_by_eV": {"HSE06": 0.09}, "net_spin_μB": 0, "structure": "One Mo lies 0.61 Å inwards and 0.57 Å sideways from a site of Te, with 4 Mo at 2.46 (×2), 2.73 and 3.63 Å and 3 Te at 2.95 and 3.00 (×2) Å. Its moments are opposed (a broken-symmetry state), so this isn't a true gap between multiplets."}, {"higher_by_eV": {"HSE06": 0.09}, "net_spin_μB": 2, "structure": "One Mo lies 0.61 Å inwards and 0.59 Å sideways from a site of Te, with 4 Mo at 2.46 (×2), 2.76 and 3.59 Å and 3 Te at 2.95 and 2.99 (×2) Å."}]}, {"charge": -1, "method": "HSE06", "net_spin_μB": 1, "structure": "One Mo lies 0.66 Å inwards and 0.72 Å sideways from a site of Te, with 4 Mo at 2.42 (×2), 2.83 and 3.49 Å and 3 Te at 2.92 (×2) and 2.93 Å.", "largest_moments_μB": ["Mo 1.02", "Mo -0.18", "Mo -0.18", "Mo -0.17", "Mo 0.16", "Mo 0.15", "Mo 0.09"], "Bader_charges_e": ["Mo +0.33"], "one_electron_levels_in_the_gap_eV": {"HSE06": ["0.33: up, filled, 70% on Mo, 30% on Te", "0.40: up, filled, 65% on Mo, 35% on Te", "1.34: up, empty, 81% on Mo, 19% on Te", "0.05: down, filled, 72% on Mo, 28% on Te", "0.28: down, filled, 70% on Mo, 30% on Te", "1.42: down, empty, 83% on Mo, 17% on Te"], "r²SCAN+rVV10 with spin–orbit coupling": ["0.22 (×2): filled", "0.34: filled", "0.87: empty", "0.92: empty"]}, "charge_correction_eV": 0.64, "nearest_atoms": ["Mo 0.00 0.00 1.07", "Mo 0.81 -1.90 -0.19", "Mo -1.25 1.65 -0.19", "Mo 2.25 1.30 -0.05", "Te -1.04 -2.62 1.77", "Te -2.80 0.41 1.77", "Te 0.51 0.30 -1.80", "Te 3.97 0.28 1.74", "Te 2.23 3.30 1.74", "Mo -2.89 -1.66 0.01", "Te -1.16 3.47 1.75", "Te 2.42 -2.74 1.75", "Te -1.17 -2.71 -1.85", "Te -2.94 0.35 -1.86"], "next_states_found": [{"higher_by_eV": {"HSE06": 0.29}, "net_spin_μB": 3, "structure": "One Mo lies 0.55 Å inwards and 0.62 Å sideways from a site of Te, with 4 Mo at 2.51 (×2), 2.85 and 3.55 Å and 3 Te at 2.95 (×2) and 2.97 Å. Its moments are opposed (a broken-symmetry state), so this isn't a true gap between multiplets."}]}, {"charge": -2, "method": "HSE06", "net_spin_μB": 2, "structure": "One Mo lies 0.64 Å inwards and 0.67 Å sideways from a site of Te, with 4 Mo at 2.44 (×2), 2.83 and 3.62 Å and 3 Te at 2.92 (×2) and 2.94 Å.", "largest_moments_μB": ["Mo 1.62", "Mo 0.74", "Mo -0.42", "Mo -0.42", "Mo -0.35", "Mo 0.21", "Mo 0.21"], "Bader_charges_e": ["Mo +0.32"], "one_electron_levels_in_the_gap_eV": {"HSE06": ["0.46: up, filled, 71% on Mo, 29% on Te", "0.49: up, filled, 66% on Mo, 34% on Te", "0.71: up, filled, 76% on Mo, 24% on Te", "0.15 (×2): down, filled, 69% on Mo, 31% on Te", "0.32: down, filled, 68% on Mo, 32% on Te"], "r²SCAN+rVV10 with spin–orbit coupling": ["0.03: filled", "0.11: filled", "0.30 (×2): filled", "0.45: filled", "0.67: filled"]}, "charge_correction_eV": 2.59, "nearest_atoms": ["Mo 0.00 0.00 1.09", "Mo 0.80 -1.92 -0.19", "Mo -1.26 1.66 -0.19", "Mo 2.24 1.30 -0.06", "Te -1.08 -2.63 1.75", "Te -2.82 0.38 1.75", "Te 0.48 0.28 -1.80", "Te 3.95 0.27 1.74", "Te 2.20 3.29 1.74", "Te -1.19 3.46 1.76", "Te 2.40 -2.76 1.76", "Mo -2.99 -1.73 0.00", "Te -1.20 -2.72 -1.84", "Te -2.96 0.33 -1.84"], "next_states_found": [{"higher_by_eV": {"HSE06": 0.03}, "net_spin_μB": 0, "structure": "One Mo lies 0.65 Å inwards and 0.65 Å sideways from a site of Te, with 3 Mo at 2.43 (×2) and 2.79 Å and 3 Te at 2.91 (×2) and 2.94 Å. Its moments are opposed (a broken-symmetry state), so this isn't a true gap between multiplets."}]}], "lowest_neutral_shapes_of_the_search": [{"method": "r²SCAN+rVV10, roughly, in the small cell", "above_the_lowest_eV": 0.0, "net_spin_μB": 0, "structure": "One Mo lies 0.76 Å inwards and 0.71 Å sideways from a site of Te, with 4 Mo at 2.42 (×2), 2.80 and 3.54 Å and 3 Te at 2.77, 2.95 and 2.98 Å."}, {"method": "r²SCAN+rVV10, roughly, in the small cell", "above_the_lowest_eV": 0.79, "net_spin_μB": 0, "structure": "One Mo lies 0.38 Å from the sheet's middle plane, in a hollow, with 4 Mo at 2.48, 2.56, 2.78 and 3.26 Å and 6 Te at 2.66, 2.72, 2.83, 3.00 (×2) and 3.15 Å. One Mo lies 1.06 Å along the normal and 1.19 Å sideways from a site of Mo, with 3 Mo at 2.48, 2.58 and 3.08 Å and 4 Te at 2.71, 2.80 (×2) and 3.00 Å. From it, that site's other neighbours are 2 Te at 3.90 and 4.55 Å. A site of Te is empty, and around it Mo–Mo is 3.01 Å, against 3.54 Å in the perfect sheet. Those two sites are 2.72 Å apart. Of the host's atoms, these have drawn together: Mo–Mo from 3.54 to 3.01 Å. The sheet bends by 0.2 Å across the cell."}, {"method": "r²SCAN+rVV10, roughly, in the small cell", "above_the_lowest_eV": 1.0, "net_spin_μB": 0, "structure": "One Mo lies 1.31 Å inwards and 0.63 Å sideways from a site of Te, with 4 Mo at 2.20, 2.46, 2.67 and 3.51 Å and 3 Te at 2.62, 3.29 and 3.35 Å. Of the host's atoms, these have drawn together: Mo–Mo from 3.54 to 2.97 Å and Mo–Mo from 3.54 to 3.18 Å. Of the host's atoms, these have drawn apart: Mo–Te from 2.72 to 3.64 Å."}], "run_times": ["r²SCAN+rVV10 single point in our DFT code (36 atoms): 14 s on 4 vCPUs (AMD EPYC).", "r²SCAN+rVV10 rough relaxations of the search, up to eight in turn, in our DFT code, 18 runs (36 atoms): 54 to 1,064 s each on 4 vCPUs (AMD EPYC).", "relaxations with a learned potential, and not DFT (36 atoms): 9 s on one shared H100.", "relaxations with the learned potential PET-MAD, and not DFT (36 atoms): 92 s on 16 vCPUs (AMD EPYC).", "r²SCAN+rVV10 single point in our DFT code, 7 runs (108 atoms): 40 to 103 s each on 16 vCPUs (AMD EPYC, Intel Xeon).", "r²SCAN+rVV10 relaxation in our DFT code, 10 runs (108 atoms): 70 to 268 s each on 16 vCPUs (AMD EPYC).", "HSE06 single point in our DFT code (108 atoms): 14 s on one H100.", "HSE06 relaxation in our DFT code, 6 runs (108 atoms): 12 to 42 s each on one H200.", "HSE06 relaxation in our DFT code, 10 runs (108 atoms): 170 to 921 s each on 16 vCPUs (AMD EPYC).", "HSE06 relaxation in our DFT code (108 atoms): 26 s on one H100.", "HSE06 search for a lower electronic state in our DFT code, 5 runs (108 atoms): 43 to 85 s each on one H200.", "HSE06 search for a lower electronic state in our DFT code, 2 runs (108 atoms): 2,218 to 2,334 s each on 32 vCPUs (Intel Xeon).", "r²SCAN+rVV10 search for a lower electronic state in our DFT code, 7 runs (108 atoms): 248 to 720 s each on 16 vCPUs (AMD EPYC, Intel Xeon).", "screened hybrid single point in our DFT code (108 atoms): 31 s on one H200.", "screened hybrid single point with a search for a lower electronic state in our DFT code, 4 runs (108 atoms): 46 to 145 s each on one H200.", "rev-vdW-DF2 single point in our DFT code (108 atoms): 26 s on 16 vCPUs (AMD EPYC).", "rev-vdW-DF2 relaxation with a search for a lower electronic state in our DFT code, 5 runs (108 atoms): 69 to 374 s each on 16 vCPUs (AMD EPYC, Intel Xeon).", "r²SCAN+rVV10 spin–orbit single point in our DFT code (108 atoms): 15 s on one H200.", "r²SCAN+rVV10 spin–orbit single point with a search for a lower electronic state in our DFT code, 4 runs (108 atoms): 24 to 63 s each on one H200.", "r²SCAN+rVV10 spin–orbit single point with a search for a lower electronic state in our DFT code (108 atoms): 49 s on one H100.", "screened hybrid single point with a search for a lower electronic state in our DFT code (108 atoms): 157 s on one H100."]}